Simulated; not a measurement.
{"material": "amorphous SiO₂/largely crystalline HfO₂ with an oxide layer of 75% Zr and 25% P", "family": "dipole layers between amorphous silica and largely crystalline hafnia", "design": {"dopant": "P", "codopant": "Zr", "share": 75}, "added_cations_1e14_per_cm2": {"P": 1.81, "Zr": 5.44}, "method": "Learned potentials made this structure. NEP89 quenched the two films, and PET-MAD relaxed them, and then, with every mass set to 25 u, melted the middle of the stack at 5000 K, held it at 3200 K for 4.5 ps, cooled it to 1400 K in 9 ps and then to 100 K, and relaxed it. r²SCAN at 500 eV (PAW, Γ point, dipole correction) then relaxed it for up to 12 steps, towards 0.12 eV/Å. Atoms tagged 0 stayed where the potentials put them, and those tagged 2 moved as one body. The undoped stacks' and crystalline oxides' values were calculated beforehand in the DFT code, with the same PAW files. A threshold shift is the vacuum step of a blank, which is the same stack with a layer of HfO₂, less this stack's. In trials with P alone, no chain of bonds joined the silica to the hafnia in 3 of 16 cells. The shift of such a cell is that of two separate faces with the oxide between them, and not of a bonded gate stack.", "check_against_measurements": "This method missed its check: for six elements, differences between mean shifts were 0.32 V off, where 0.25 was allowed and predicting no change gives 0.44. That supports a large change's direction, and not its size. The other quantities are unchecked. No measured shift was compared for P. No measured shift was compared for Zr.", "limits": "There is no silicon channel, gate metal or fixed charge, and the layer was put at the interface by hand. The potentials have no explicit long-range electrostatics. PET-MAD's energies favour large dipoles more than r²SCAN's do, so it probably exaggerates differences between layers. The slab's free faces can set its gap. The melt's height is fixed by an assumed volume for each oxide, which the added thickness mostly repeats.", "note": "This is one small glass. Its step scatters from glass to glass by 0.6 to 1.2 V, depending on the layer, so only the mean of many is a prediction. A state's shares are as the DFT code divides it among the atoms, and another division would give other shares.", "zero_of_the_shifts": "The blank only adds HfO₂ to HfO₂, which should shift nothing, yet its vacuum step lies 0.26 ± 0.05 V from that of the stack with no layer, for an unknown cause. So the zero of these shifts is unsure by about that much, and those from the blank were mostly more negative than the measured ones. This layer's mean shift is negative from the blank and positive from the stack with no layer, so the calculation doesn't show which way it moves a threshold.", "threshold_shift_of_all_cells_V": {"mean": -0.114, "standard_error": 0.075, "cells": 125, "mean_from_the_stack_with_no_layer": 0.138}, "r2SCAN": {"vacuum_step_hafnia_less_silica_eV": -1.581, "slab_gap_eV": 3.057, "highest_filled_state_shares": {"O": 0.94, "Si": 0.06, "Hf": 0.0, "Zr": 0.0, "P": 0.0}, "lowest_empty_state_shares": {"O": 0.33, "Si": 0.02, "Hf": 0.02, "Zr": 0.64, "P": 0.0}, "threshold_shift_V": 0.286, "largest_force_left_eV_per_angstrom": 0.096, "dopants": {"P": {"effective_coordination_number": 3.96, "oxygen_bond_angstrom": 1.541, "share_of_its_oxygens_on_Si": 0.25, "share_of_its_oxygens_on_Hf": 0.38}, "Zr": {"effective_coordination_number": 4.48, "oxygen_bond_angstrom": 2.033, "share_of_its_oxygens_on_Si": 0.33, "share_of_its_oxygens_on_Hf": 0.42}}, "Si_O_Si_bridges": 42, "oxygens_on_one_Si": 11, "O_O_bonds": 0}, "structure_from_the_learned_potentials": {"cell_angstrom": [10.5, 10.5, 30.0], "elements": "O O Si O O O O Si O O O Si O O O Si O Si Si O O O O O O O Si O Si Si O O O Si O O Si O Si O Si O O O O Si O O Si O Si O O O O Si O O Si O O Si Si O O Si Si O Si Si O O O O Hf O O O O O O O O O Hf Hf O Hf Hf O O Hf O Hf O O O Hf O Hf Hf O O O O O O Hf Hf O O O Hf Hf O O Hf O Hf O O Hf O O O Hf O O O O Hf Hf O Hf O O O Hf O O O O Hf Hf O Zr O Zr O Zr O O O Zr O P Zr O O O Zr P O O O O O O O", "tags": "1000100110000110010010110010011010101111100110011111001110000100111100112212111222122212111221121121212122212211121212112222122111122211211121211111111111111111111111111", "positions_angstrom": [[7.774, 10.464, 7.672], [10.329, 9.98, 5.699], [3.38, 1.358, 6.402], [6.757, 5.049, 8.596], [0.971, 9.193, 9.973], [6.169, 8.656, 5.899], [4.841, 9.188, 8.081], [3.82, 7.984, 11.94], [4.152, 6.366, 11.883], [3.032, 5.545, 5.474], [8.821, 7.913, 5.775], [7.364, 7.682, 6.442], [7.902, 3.769, 6.627], [8.174, 7.307, 11.325], [2.736, 2.374, 10.415], [0.332, 0.782, 6.517], [10.494, 8.426, 7.807], [3.974, 2.112, 9.43], [10.331, 9.633, 8.896], [9.469, 2.91, 8.623], [9.02, 4.705, 10.603], [4.723, 3.605, 9.223], [4.62, 8.702, 13.145], [4.756, 0.775, 9.97], [10.488, 4.592, 6.919], [1.016, 7.548, 5.508], [10.103, 3.686, 9.903], [3.54, 8.05, 6.136], [9.413, 3.357, 7.062], [5.275, 5.318, 12.379], [9.968, 2.773, 13.887], [0.295, 0.471, 8.121], [0.164, 2.533, 10.899], [10.304, 8.426, 6.177], [4.957, 3.712, 12.341], [1.853, 0.997, 6.082], [1.185, 9.296, 11.556], [6.476, 5.288, 11.103], [1.581, 1.922, 11.436], [7.445, 3.0, 13.082], [1.044, 2.524, 14.259], [9.912, 2.078, 6.195], [6.963, 6.157, 6.139], [6.681, 2.8, 10.61], [0.835, 4.63, 9.402], [3.625, 4.202, 6.24], [1.872, 6.428, 7.639], [2.235, 8.212, 12.131], [7.62, 9.338, 8.708], [6.584, 9.434, 10.028], [6.167, 4.122, 9.787], [1.607, 0.342, 11.76], [3.558, 1.579, 8.009], [3.666, 2.724, 5.55], [7.951, 1.456, 15.082], [5.018, 9.703, 9.612], [4.154, 8.708, 10.537], [4.324, 0.111, 5.935], [2.386, 6.914, 6.156], [5.187, 4.408, 6.607], [7.48, 7.823, 8.042], [8.197, 5.733, 11.548], [4.714, 9.126, 6.48], [2.556, 3.998, 7.463], [10.312, 8.975, 12.352], [8.594, 1.955, 13.593], [6.159, 2.573, 12.176], [1.867, 2.553, 12.88], [6.7, 4.818, 6.984], [1.29, 4.928, 7.875], [8.496, 5.446, 13.083], [8.965, 9.504, 9.79], [6.376, 5.738, 24.462], [1.126, 8.492, 22.701], [4.354, 1.006, 17.043], [1.118, 5.764, 22.51], [3.16, 7.686, 16.933], [4.148, 2.337, 15.241], [7.793, 4.641, 18.726], [4.63, 8.494, 22.69], [4.628, 0.519, 22.504], [6.376, 0.488, 24.457], [6.816, 2.207, 17.271], [2.874, 5.739, 24.456], [9.879, 9.612, 22.999], [8.124, 1.775, 24.094], [1.353, 4.835, 18.845], [8.125, 7.024, 24.092], [1.039, 0.864, 20.41], [2.796, 1.942, 20.675], [1.21, 1.991, 18.649], [4.626, 1.777, 24.088], [4.625, 3.242, 22.699], [4.559, 0.774, 20.386], [4.493, 2.195, 18.794], [9.876, 8.177, 24.526], [2.843, 7.154, 20.305], [8.223, 0.882, 20.529], [6.374, 8.179, 24.513], [4.605, 6.107, 20.4], [4.626, 7.029, 24.083], [4.804, 7.579, 18.777], [6.374, 2.929, 24.523], [6.516, 1.948, 20.321], [1.122, 3.24, 22.698], [9.873, 5.735, 24.462], [8.132, 8.489, 22.701], [9.759, 8.778, 18.996], [9.871, 4.359, 22.992], [9.872, 2.927, 24.519], [9.546, 7.148, 20.175], [8.638, 0.701, 12.606], [8.162, 5.704, 20.385], [2.872, 4.36, 22.992], [0.926, 10.025, 18.845], [2.879, 8.178, 24.513], [2.708, 8.585, 18.748], [9.879, 0.486, 24.47], [0.669, 0.743, 17.124], [9.844, 1.908, 20.508], [2.873, 2.928, 24.518], [2.879, 9.611, 22.988], [8.131, 0.513, 22.514], [4.627, 5.764, 22.506], [0.967, 7.588, 18.726], [1.124, 1.775, 24.09], [2.88, 0.487, 24.455], [3.065, 4.627, 20.839], [4.975, 10.191, 18.636], [6.269, 9.902, 20.908], [2.648, 3.395, 19.179], [6.376, 4.36, 22.993], [8.122, 3.236, 22.699], [1.123, 7.026, 24.09], [5.477, 10.32, 15.84], [8.073, 10.151, 18.993], [8.123, 5.763, 22.51], [0.967, 6.079, 20.25], [6.253, 4.597, 20.841], [2.991, 9.877, 20.585], [1.121, 0.517, 22.51], [7.961, 7.942, 18.02], [6.382, 9.612, 22.988], [6.452, 8.771, 19.247], [6.563, 7.134, 20.456], [4.622, 6.474, 16.972], [5.937, 5.747, 13.733], [8.465, 9.219, 11.973], [4.668, 4.951, 18.624], [7.611, 5.585, 14.868], [5.688, 1.116, 12.652], [9.884, 4.752, 20.917], [2.681, 0.054, 17.15], [8.219, 8.486, 16.088], [9.88, 9.816, 20.854], [3.284, 3.51, 15.736], [6.241, 3.513, 19.048], [4.008, 4.851, 15.779], [1.918, 3.741, 14.998], [8.036, 3.84, 15.85], [5.758, 10.079, 13.951], [8.068, 2.388, 16.39], [1.079, 1.262, 15.232], [2.93, 3.011, 17.132], [9.004, 6.928, 15.389], [9.802, 9.561, 16.848], [9.364, 1.992, 17.057], [7.509, 9.08, 13.917], [6.396, 6.952, 16.062]]}, "structure_after_r2SCAN": {"cell_angstrom": [10.5, 10.5, 30.0], "elements": "O O Si O O O O Si O O O Si O O O Si O Si Si O O O O O O O Si O Si Si O O O Si O O Si O Si O Si O O O O Si O O Si O Si O O O O Si O O Si O O Si Si O O Si Si O Si Si O O O O Hf O O O O O O O O O Hf Hf O Hf Hf O O Hf O Hf O O O Hf O Hf Hf O O O O O O Hf Hf O O O Hf Hf O O Hf O Hf O O Hf O O O Hf O O O O Hf Hf O Hf O O O Hf O O O O Hf Hf O Zr O Zr O Zr O O O Zr O P Zr O O O Zr P O O O O O O O", "tags": "1000100110000110010010110010011010101111100110011111001110000100111100112212111222122212111221121121212122212211121212112222122111122211211121211111111111111111111111111", "positions_angstrom": [[7.68, 10.483, 7.674], [10.329, 9.98, 5.699], [3.38, 1.358, 6.402], [6.757, 5.049, 8.596], [0.953, 9.221, 9.984], [6.169, 8.656, 5.899], [4.841, 9.188, 8.081], [3.748, 8.027, 11.917], [4.086, 6.417, 11.828], [3.032, 5.545, 5.474], [8.821, 7.913, 5.775], [7.364, 7.682, 6.442], [7.902, 3.769, 6.627], [8.133, 7.359, 11.301], [2.722, 2.372, 10.397], [0.332, 0.782, 6.517], [10.494, 8.426, 7.807], [3.972, 2.119, 9.426], [10.331, 9.633, 8.896], [9.469, 2.91, 8.623], [8.985, 4.747, 10.567], [4.723, 3.605, 9.223], [4.561, 8.733, 13.116], [4.772, 0.792, 9.958], [10.488, 4.592, 6.919], [1.016, 7.548, 5.508], [10.078, 3.719, 9.896], [3.54, 8.05, 6.136], [9.413, 3.357, 7.062], [5.226, 5.392, 12.328], [9.914, 2.844, 13.824], [0.295, 0.471, 8.121], [0.14, 2.571, 10.891], [10.304, 8.426, 6.177], [4.908, 3.791, 12.307], [1.853, 0.997, 6.082], [1.122, 9.346, 11.571], [6.44, 5.345, 11.069], [1.556, 1.963, 11.422], [7.369, 3.073, 13.099], [0.988, 2.615, 14.207], [9.912, 2.078, 6.195], [6.963, 6.157, 6.139], [6.675, 2.845, 10.626], [0.822, 4.651, 9.398], [3.625, 4.202, 6.24], [1.872, 6.428, 7.639], [2.171, 8.265, 12.144], [7.59, 9.347, 8.703], [6.566, 9.426, 10.042], [6.154, 4.146, 9.79], [1.553, 0.389, 11.774], [3.558, 1.579, 8.009], [3.666, 2.724, 5.55], [7.914, 1.537, 15.062], [5.003, 9.719, 9.608], [4.098, 8.754, 10.52], [4.324, 0.111, 5.935], [2.386, 6.914, 6.156], [5.187, 4.408, 6.607], [7.48, 7.823, 8.042], [8.168, 5.783, 11.518], [4.714, 9.126, 6.48], [2.556, 3.998, 7.463], [10.222, 9.05, 12.327], [8.534, 2.027, 13.564], [6.104, 2.648, 12.176], [1.846, 2.623, 12.85], [6.7, 4.818, 6.984], [1.29, 4.928, 7.875], [8.469, 5.484, 13.047], [8.945, 9.518, 9.751], [6.275, 5.867, 24.375], [1.025, 8.621, 22.615], [4.264, 1.124, 16.983], [1.016, 5.894, 22.424], [3.043, 7.771, 16.85], [4.07, 2.445, 15.139], [7.676, 4.773, 18.636], [4.529, 8.623, 22.603], [4.527, 0.648, 22.418], [6.275, 0.617, 24.371], [6.745, 2.32, 17.212], [2.772, 5.869, 24.369], [9.778, 9.741, 22.912], [8.023, 1.904, 24.008], [1.256, 4.951, 18.75], [8.024, 7.153, 24.005], [0.951, 0.978, 20.324], [2.697, 2.067, 20.604], [1.131, 2.1, 18.559], [4.525, 1.906, 24.002], [4.524, 3.372, 22.613], [4.466, 0.901, 20.31], [4.4, 2.317, 18.737], [9.775, 8.306, 24.44], [2.737, 7.272, 20.217], [8.137, 1.002, 20.451], [6.273, 8.308, 24.427], [4.5, 6.239, 20.313], [4.524, 7.158, 23.997], [4.69, 7.718, 18.695], [6.272, 3.058, 24.436], [6.435, 2.079, 20.247], [1.021, 3.369, 22.612], [9.772, 5.864, 24.375], [8.031, 8.618, 22.615], [9.653, 8.894, 18.907], [9.77, 4.488, 22.905], [9.771, 3.056, 24.433], [9.428, 7.261, 20.061], [8.554, 0.778, 12.565], [8.056, 5.827, 20.3], [2.771, 4.489, 22.905], [0.818, 10.136, 18.753], [2.778, 8.308, 24.426], [2.603, 8.692, 18.649], [9.778, 0.616, 24.384], [0.57, 0.844, 17.054], [9.758, 2.023, 20.429], [2.772, 3.057, 24.432], [2.778, 9.741, 22.901], [8.03, 0.642, 22.427], [4.526, 5.893, 22.42], [0.864, 7.702, 18.65], [1.023, 1.905, 24.004], [2.779, 0.617, 24.369], [2.97, 4.749, 20.745], [4.91, 10.332, 18.553], [6.17, 10.026, 20.823], [2.55, 3.516, 19.095], [6.275, 4.49, 22.907], [8.021, 3.365, 22.612], [1.022, 7.155, 24.004], [5.407, 10.417, 15.795], [7.98, 10.272, 18.918], [8.022, 5.892, 22.423], [0.862, 6.19, 20.152], [6.145, 4.718, 20.756], [2.899, 10.004, 20.48], [1.02, 0.646, 22.423], [7.848, 8.073, 17.93], [6.281, 9.741, 22.902], [6.35, 8.897, 19.164], [6.454, 7.254, 20.365], [4.525, 6.58, 16.891], [5.908, 5.863, 13.656], [8.375, 9.29, 11.932], [4.573, 5.082, 18.528], [7.56, 5.681, 14.819], [5.606, 1.192, 12.618], [9.778, 4.88, 20.826], [2.612, 0.151, 17.1], [8.116, 8.612, 16.002], [9.787, 9.934, 20.763], [3.22, 3.621, 15.646], [6.141, 3.634, 18.976], [3.939, 4.963, 15.668], [1.832, 3.847, 14.949], [7.989, 3.94, 15.8], [5.646, 10.159, 13.909], [8.006, 2.498, 16.347], [1.031, 1.352, 15.177], [2.898, 3.13, 17.054], [8.91, 7.053, 15.312], [9.698, 9.684, 16.754], [9.298, 2.113, 17.03], [7.404, 9.174, 13.866], [6.302, 7.045, 15.991]]}, "run_times": ["melt and quench of 2 cells with the learned potential PET-MAD, 64 runs (169 atoms): 2,249 to 5,240 s each on 4 vCPUs (AMD EPYC, Intel Xeon).", "r²SCAN relaxation, 126 runs (169 atoms): 118 to 813 s each on 16 vCPUs (AMD EPYC, Intel Xeon).", "HSE06 single point, 3 runs (169 atoms): 500 to 731 s each on 16 vCPUs (AMD EPYC)."]}